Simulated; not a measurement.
{"formula": "KVO2(SeO4)·3H2O", "space_group": "P2_1", "property": "point defect", "of": {"defect": "H vacancy", "site": ["H", "2a", 0.4785, 0.206, 0.6853]}, "method": {"name": "r²SCAN supercell at one k-point, searched from several starting structures in PBEsol, corrected for its size, and set against HSE06's band edges", "program": "VASP 6.6.1, with our DFT code for the band edges and the permittivity, and pydefect 0.10.1 for the correction"}, "notes": ["Only the nearest neighbours are listed, so longer bonds may be left out.", "The remaining notes are on the crystal's structure and ground state.", "In a chromate or an alkali metal's vanadate, the gap in r²SCAN can be too wide, as four were by 15 to 23% in our tests."], "caution": "Some of these results are doubtful; see the notes after them.", "structure": {"cell": {"a": 6.36, "b": 9.784, "c": 6.654, "beta": 107.19}, "sites": [["K", "2a", 0.185, 0.0035, 0.1781], ["V", "2a", 0.1196, 0.3487, 0.3868], ["H", "2a", 0.0355, 0.1164, 0.6537], ["H", "2a", 0.1809, 0.6194, 0.2698], ["H", "2a", 0.2673, 0.5573, 0.6938], ["H", "2a", 0.3098, 0.4246, 0.8178], ["H", "2a", 0.3914, 0.6843, 0.0844], ["H", "2a", 0.4785, 0.206, 0.6853], ["Se", "2a", 0.42, 0.8535, 0.7329], ["O", "2a", 0.0451, 0.2967, 0.1462], ["O", "2a", 0.0574, 0.5613, 0.2831], ["O", "2a", 0.1687, 0.8765, 0.5642], ["O", "2a", 0.1893, 0.208, 0.5261], ["O", "2a", 0.2038, 0.4664, 0.6964], ["O", "2a", 0.374, 0.7159, 0.2167], ["O", "2a", 0.4255, 0.4084, 0.415], ["O", "2a", 0.4595, 0.692, 0.7906], ["O", "2a", 0.4589, 0.9501, 0.938]], "relaxed_in": "r²SCAN", "starting_structure": "a calculated one from the Materials Project"}, "values": {"stable_charges": null, "transition_levels": null, "formation_energy_with_fermi_level_at_valence_band_top_eV": null, "formation_energy_with_fermi_level_in_mid_gap_eV": null}, "ground_state": {"method": "r²SCAN", "program": "our DFT code", "energy_above_hull_meV_per_atom": 3, "magnetic_order": "none"}, "notes_on_the_results": {"notes": ["Charges from +3 to −1 were calculated, in a supercell of 108 atoms whose images lie 9.8 Å apart. There, at one mean-value k-point, away from Γ, VASP relaxed twelve defect structures with PBEsol, and then, with r²SCAN, the best at each charge that the defect held. A relaxation stops, often at its first step in the second functional, once it is predicted to gain under 4 meV more in the first or 8 meV in the second, and that gain is counted. One that runs out of steps may have up to 50 meV left. The size correction (after Kumagai and Oba) uses a static permittivity of 5.8 to 8.2 by axis. Of three sites it is on the one that is lowest at a charge of −1, by 0.05 and 0.26 eV in PBEsol. Its other charges were started only there, and on another site its levels may differ. Of the six sites that H has, only three were calculated.", "The band edges are HSE06's, by our DFT code, 4.6 eV apart. Aligned by the mean electrostatic potential, HSE06's valence-band top lies 0.78 eV below r²SCAN's, and its conduction-band bottom 0.62 eV above r²SCAN's, whose gap is 3.20 eV with the supercell's settings. Unless it is said below, a deep level stays put while those edges move, so its depth changes by that edge's shift.", "The defect's levels aren't settled, since at a charge of +3 and 0 a run didn't finish or didn't settle.", "The study goes on without counting those runs of the defect, so none of the numbers below is settled. That leaves no calculated state at a charge of +3, though one there may be stable. It may lie far lower, so any formation energy below may be far too high, and any charge beyond those that were calculated is a guess. As the Fermi level rises through the gap, the defect's charge goes from +2 to +1, then −1. (+2/+1) lies 1.10 eV above the valence-band top and 3.50 eV below the conduction-band bottom. (+1/−1) lies 2.22 eV above the valence-band top and 2.38 eV below the conduction-band bottom. It takes more than one electron at once (negative U), and there the charge 0 lies 0.56 eV higher. A missing state could only deepen the acceptor level.", "At a charge of −1, its nearest O (at first 0.98 Å away) moves about 0.3 Å outwards. At a charge of +1, one O atom nearby moves 1.4 Å, into the empty site, and then has 1 H at 1.00 Å. At a charge of +2, with one unpaired electron and 94% of the atoms' spin on two O, one H atom nearby moves 1.3 Å, to lie between two empty sites, and then has 1 O at 1.06 Å, while one other H atom moves 0.8 Å, and two O have formed a bond of 1.32 Å.", "Formation energy, not settled: 1.27 eV with the Fermi level in mid-gap (−1.97 eV at the valence-band top and −1.03 eV at the conduction-band bottom), with a chemical potential, counted from the element at 0 K, of −1.46 eV for H, in equilibrium with solid KV₃O₈ from the Materials Project, solid KHSeO₄ from the Materials Project, solid H₂O from the Materials Project, solid V₂O₅ from our own calculations and solid KV₃O₆(SeO₃)₂ from the Materials Project. By these energies the crystal can't form from H₂ and O₂ at 1000 K and 1 bar (−0.71 eV for H and −1.10 eV for O), so, of the growths that its competing phases allow, the one that needs the least of those gases is taken, whether or not it is the best. Where the energy is below zero, the defect would form until it had moved the Fermi level. These energies put the crystal 3 meV per atom above its competing phases of other formulas, which is within the functional's error, so it is taken as level with them, which narrows the chemical potentials' range or fixes them.", "At a charge of +3 and 0 at least one starting structure didn't settle, or rearranged the whole cell, and is left out."], "on_the_method": {"known_error": "This sort of defect wasn't checked systematically, but donors' levels deeper than 0.1 eV were 0.4 eV from measured ones on average, and anion vacancies' 0.6 eV; formation energies were 0.5 eV off for Schottky and Frenkel pairs, nearly all in halides, and a like calculation of neutral oxygen vacancies was 0.8 eV off."}}, "run_times": {"this_property": ["Our DFT code, r²SCAN single point (36 atoms, 24 k-points): 12 s on 4 vCPUs (AMD EPYC).", "Our DFT code, HSE06 single point with band energies (36 atoms, 12 k-points, bands at 2 k-points): 1.8 min on 16 vCPUs (Intel Xeon).", "Our DFT code, r²SCAN single point with band energies (36 atoms, 60 k-points, bands at 4 k-points): 15 s on 16 vCPUs (Intel Xeon).", "Our DFT code, r²SCAN DFPT Γ-point phonons, permittivity and Born charges with their ground state (36 atoms, 24 k-points, further k-points of its own for the field's response): 4.2 min on 16 vCPUs (Intel Xeon).", "pydefect, finite-size charge corrections, 10 runs: 2 to 4 s each on 4 vCPUs, summing to 24 s.", "Its runs, timed or not, include those on the perfect crystal, and any on an element, but not those behind its hull of competing phases."]}}